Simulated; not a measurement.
{"material": "amorphous Hf₇₇La₁₈Ba₅ oxide", "nominal_atomic_percent": {"Ba": 1.75, "Hf": 26.92, "La": 6.29, "O": 65.03}, "how_its_cells_were_made": "The learned potential PET-MAD-S 1.6 cooled 6 melts of about 100 atoms (starting temperature 4100 to 4500 K) at 91 to 99 K/ps, with its pressure corrected to DFT's, to 45% of their starting temperature, and then to 300 K in a few ps. VASP, in r²SCAN+rVV10 without spin, then relaxed each glass's atoms and volume at 0 K. Springs kept the hot anions from pairing. So fast a quench leaves more disorder than a real glass has, and the composition may really crystallise or unmix.", "cell": "Number 2 of 6. One cell's values scatter about the glass's.", "atoms_in_the_cell": {"Ba": 2, "Hf": 27, "La": 6, "O": 65}, "structure": {"method": "A learned potential's quench, last relaxed in r²SCAN+rVV10 by our DFT code.", "cubic_cell_side_angstrom": 11.115, "positions_angstrom": {"Ba": [[7.01, 3.06, 7.71], [3.02, 4.81, 8.91]], "Hf": [[2.21, 9.26, 7.12], [1.99, 1.94, 10.78], [5.48, 3.37, 0.35], [6.82, 10.6, 6.01], [8.97, 6.26, 7.31], [8.99, 10.88, 3.2], [6.41, 6.19, 9.5], [3.18, 3.47, 5.47], [6.07, 4.93, 3.51], [7.13, 8.44, 0.92], [3.82, 6.83, 1.43], [0.24, 6.49, 1.38], [0.2, 3.5, 6.46], [7.64, 0.55, 10.94], [10.35, 2.02, 1.29], [9.42, 7.72, 3.46], [10.15, 4.09, 9.62], [5.88, 6.93, 6.4], [8.48, 5.33, 1.32], [6.15, 1.82, 4.07], [4.03, 8.17, 9.63], [2.73, 3.77, 2.28], [7.74, 9.38, 8.78], [4.59, 0.16, 1.77], [0.37, 7.66, 9.04], [9.37, 4.22, 4.12], [10.17, 9.13, 6.32]], "La": [[4.05, 0.85, 7.73], [4.3, 8.91, 4.12], [10.87, 0.57, 8.68], [1.39, 9.83, 1.06], [1.52, 6.63, 4.81], [1.45, 0.61, 4.45]], "O": [[6.17, 10.43, 0.82], [3.23, 8.53, 0.31], [0.5, 10.56, 6.45], [8.57, 10.18, 6.89], [5.24, 6.36, 4.58], [7.99, 5.84, 3.32], [2.12, 1.33, 8.92], [9.92, 4.93, 5.99], [7.2, 5.44, 6.44], [3.15, 0.45, 0.4], [6.13, 8.4, 9.96], [5.54, 11.01, 3.65], [4.23, 3.23, 7.17], [10.14, 2.82, 7.92], [0.31, 0.73, 11.06], [2.92, 2.27, 3.72], [5.76, 4.3, 9.7], [9.24, 7.44, 5.53], [5.81, 1.26, 5.99], [7.93, 0.66, 4.58], [8.5, 0.29, 9.17], [2.0, 5.57, 1.31], [8.06, 9.18, 2.7], [9.27, 2.54, 10.7], [2.82, 7.54, 3.01], [7.52, 3.38, 4.19], [3.18, 7.91, 5.94], [4.49, 6.37, 10.64], [1.79, 4.76, 6.44], [2.95, 10.46, 2.78], [10.75, 5.76, 8.46], [6.24, 10.49, 7.92], [8.52, 0.91, 1.59], [9.59, 8.22, 8.25], [8.28, 9.57, 10.77], [0.87, 3.5, 9.93], [1.13, 2.74, 1.54], [4.54, 4.91, 2.06], [5.07, 3.51, 4.51], [0.8, 9.61, 8.87], [2.54, 4.78, 3.97], [3.6, 9.76, 8.5], [9.09, 7.28, 1.47], [7.31, 7.47, 7.9], [5.49, 7.84, 2.01], [0.62, 7.89, 6.74], [3.15, 10.64, 5.93], [10.83, 0.46, 2.64], [10.02, 9.59, 4.37], [10.67, 2.78, 4.72], [7.21, 6.47, 0.17], [0.15, 8.15, 2.64], [10.19, 5.25, 0.22], [9.51, 3.61, 2.2], [10.57, 5.82, 3.3], [3.47, 3.27, 0.25], [5.29, 2.01, 2.09], [2.33, 7.39, 8.77], [8.26, 5.12, 8.95], [0.46, 7.79, 11.02], [6.87, 4.17, 1.54], [6.22, 8.77, 5.61], [1.77, 2.17, 6.19], [4.87, 6.68, 8.11], [6.15, 1.76, 10.48]]}}, "density": {"method": "The volume that VASP's r²SCAN+rVV10 gave after the learned potential's quench.", "known_error": "It was 4% from the measured density (root mean square) in 45 oxide glasses and dense films.", "g_per_cm3": 8.43}, "thermal_conductivity": {"method": "Calculated by the harmonic theory of Allen and Feldman, in r²SCAN+rVV10 without spin, by our plane-wave PAW DFT code. That relaxed the cell's atoms again at its volume, to 0.003 eV/Å, and found its force constants by perturbation theory, at 500 eV and Γ. They were interpolated to 4×4×4 wavevectors, with the long-ranged forces of the Born charges. A mode's diffusivity sums its couplings to the others by the heat flux, and we gave that sum's delta function a Gaussian's standard deviation of 1 meV, which is four spacings of the lower half of the modes. The modes have Bose–Einstein statistics, and the structure is frozen at every temperature. Anharmonicity, the long free paths of sound waves, any electrons' heat and a film's interfaces are left out.", "known_error": "It usually reads low, and it failed its check on films. For about 55 bulk oxide glasses at room temperature, it gave a median 0.8 of the measured value, and 0.65 to 1.1 for eight in ten. About a quarter of those were measured as diffusivities, which we multiplied by our own heat capacities. For 19 oxide and nitride films the median was 0.8 too, but that range was 0.5 to 1.6, and it predicted the changes between one laboratory's films no better than assuming none. In–Zn and In–Ga–Zn oxides read 0.45 to 0.75, and no oxide of Hf or Zr could be checked. Other temperatures are nearly unchecked, and the cold values can be much lower still, as Si₃N₄'s was at 100 K.", "at_300_k_w_per_m_k": 0.738, "along_x_y_and_z_at_300_k_w_per_m_k": [0.734, 0.725, 0.754], "by_temperature_w_per_m_k": {"100 K": 0.388, "150 K": 0.521, "200 K": 0.619, "250 K": 0.689, "300 K": 0.738, "400 K": 0.798, "500 K": 0.831, "600 K": 0.851}}, "dielectric_response": {"method": "Perturbation theory in r²SCAN+rVV10 by our DFT code, on a shifted 2×2×2 mesh, with the ions' part from the harmonic modes at Γ. One soft mode can dominate that part in a cell.", "known_error": "These weren't themselves checked against measurements. In 356 oxide cells both constants were a median 2% above those of a method in VASP, whose static constant erred by about 25% against measured oxides. That one was 1.6 to 1.8 times too high for five of nine films with much La or Zr, and only 0.4 to 0.6 of the four highest measured constants, those of Nb₂O₅, SrTa₂O₆, LaLuO₃ and a bismuth borate.", "electronic_dielectric_constant": 4.18, "static_dielectric_constant": 20.1, "mean_born_charges_e": {"Ba": 2.84, "Hf": 4.84, "La": 4.25, "O": -2.49}}, "run_times": ["r²SCAN+rVV10 relaxation, perturbation theory with a field and Allen–Feldman sums in our DFT code (100 atoms): 911 s on 16 vCPUs (AMD EPYC)."]}